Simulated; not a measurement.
{"formula": "La3ONS2", "space_group": "C2/m", "property": "point defect", "of": {"defect": "La vacancy", "site": ["La", "4i", 0.2014, 0, 0.6706]}, "method": {"name": "HSE06 supercell at one k-point, with the atoms held where r²SCAN left them after a search in PBEsol, and corrected for its size", "program": "VASP 6.6.1, with our DFT code for the band gap and the permittivities, and pydefect 0.10.1 for the correction"}, "notes": ["At a charge of −1 or above, the vacancy's holes can bond the anions around it in many ways. So further starting structures brought those anions together, or moved one towards the empty site. The most promising new structures, if any, were also relaxed in r²SCAN, and count where it finds them clearly lower. A still lower one isn't ruled out. Much of the conduction-band bottom lies on La, whose 4f levels r²SCAN misplaces, so the defect's levels are less sure than usual.", "Only the nearest neighbours are listed, so longer bonds may be left out.", "The remaining notes are on the crystal's structure and ground state.", "The gap in r²SCAN is typically 20 to 30% too narrow, by our tests."], "caution": "Some of these results are doubtful; see the notes after them.", "values": {"host_band_gap_eV": 2.93, "stable_charges": null, "transition_levels": [{"charges": "+3/+2", "above_valence_band_eV": 0.58, "below_conduction_band_eV": 2.35}, {"charges": "+2/+1", "above_valence_band_eV": 0.88, "below_conduction_band_eV": 2.05}, {"charges": "+1/0", "above_valence_band_eV": 1.22, "below_conduction_band_eV": 1.71}, {"charges": "0/-3", "above_valence_band_eV": null, "below_conduction_band_eV": null}]}, "structure": {"cell": {"a": 15.88, "b": 4.091, "c": 10.07, "beta": 97.78}, "sites": [["La", "4i", 0.0447, 0, 0.2696], ["La", "4i", 0.2014, 0, 0.6706], ["La", "4i", 0.3854, 0, 0.0481], ["O", "4i", 0.4663, 0, 0.8565], ["N", "4i", 0.1013, 0, 0.8105], ["S", "4i", 0.2108, 0, 0.1552], ["S", "4i", 0.369, 0, 0.5235]], "relaxed_in": "r²SCAN", "starting_structure": "a calculated one, made by putting other elements into a structure from the Materials Project or the Crystallography Open Database and relaxing it with the learned potential PET-OMat"}, "ground_state": {"method": "r²SCAN", "program": "our DFT code", "energy_above_hull_meV_per_atom": 4, "magnetic_order": "none"}, "notes_on_the_results": {"notes": ["Charges from +3 to −3 were calculated, in a supercell of 56 atoms whose images lie 10.0 Å apart. There, at one mean-value k-point, away from Γ, VASP relaxed 33 defect structures with PBEsol, and then, with r²SCAN, the best at each charge that the defect held. A relaxation stops, often at its first step in the second functional, once it is predicted to gain under 4 meV more in the first or 8 meV in the second, and that gain is counted. One that runs out of steps may have up to 50 meV left. The size correction (after Kumagai and Oba) uses a static permittivity of 15.0 to 19.7 by axis. Of three sites it is on the one that is lowest at a charge of −3, by 0.55 and 1.31 eV in PBEsol. Its other charges were started only there, and on another site its levels may differ.", "VASP then ran HSE06 on seven of the defect's structures and on the perfect cell, with the atoms held. Those are the states that were stable in r²SCAN or might become so, and the hybrid hasn't tested any other charge. The valence-band top is the perfect cell's highest level, moved by r²SCAN's step from its k-point to the true top, and the gap of 2.9 eV is HSE06's by our DFT code.", "The study in r²SCAN has these doubts. The closed shell at a charge of −1 came out unstable beside a stable open one, from whose structure it wasn't started. So a lower form or spin of it may have been missed, and its energy and levels aren't settled. That charge may be the lowest in mid-gap, so the energy there isn't settled. The hybrid ran only on its structures, so a level beside a charge of −1 isn't settled here either.", "As the Fermi level rises through the gap, the defect's charge seems to go from +3 to +2, then +1, then 0, then −3. (+3/+2) lies 0.58 eV above the valence-band top and 2.35 eV below the conduction-band bottom. (+2/+1) lies 0.88 eV above the valence-band top and 2.05 eV below the conduction-band bottom. (+1/0) lies 1.22 eV above the valence-band top and 1.71 eV below the conduction-band bottom. (0/−3) isn't settled, and came out 1.50 eV above the valence-band top and 1.42 eV below the conduction-band bottom. It takes more than one electron at once, but there the charge −1 lies 0.07 eV higher and −2 lies 0.09 eV higher, so near that a negative U isn't shown.", "Counting from the valence-band top, the study from r²SCAN's energies, in the same gap, has (+3/+2) at 0.58 eV; (+2/+1) at 0.89 eV; (+1/0) at 1.12 eV; (0/−3) at 1.44 eV. Not all of that study's levels are settled.", "At a charge of −3, its nearest N (at first 2.26 Å away) moves about 0.5 Å outwards. At a charge of 0, with one unpaired electron and 85% of the atoms' spin on one N and one S, one S atom nearby moves 2.2 Å, and then has 1 N at 1.63 Å. At a charge of +1, one S atom nearby moves 2.5 Å, into the empty site, and then has 1 N at 1.62 Å and 1 S at 2.24 Å. At a charge of +2, with one unpaired electron and 85% of the atoms' spin on one N and one S, one S atom nearby moves 2.6 Å, into the empty site, and then has 1 N at 1.55 Å and 1 S at 2.17 Å. At a charge of +3, one S atom nearby moves 3.3 Å, into the empty site, and then has 1 N at 1.51 Å.", "At a charge of +3, HSE06 leaves a force of 0.7 eV/Å, net of any in the perfect cell, on an atom, so that state might gain up to some tenths of an eV by relaxing.", "HSE06 often makes so wide a gap too narrow, by a few tenths of an eV or, in the widest, by over 2 eV, so levels may lie further from one edge or both than is given, and one just inside the true gap may be missed."], "on_the_method": {"known_error": "This sort of defect wasn't checked systematically, but donors' levels deeper than 0.1 eV were 0.3 eV from measured ones on average, and anion vacancies' 0.5 eV."}}, "run_times": {"this_property": ["Our DFT code, r²SCAN single point (14 atoms, 36 k-points): 15 s on 4 vCPUs (Intel Xeon).", "Our DFT code, HSE06 single point with band energies (14 atoms, 36 k-points, bands at 3 k-points): 3.4 min on 16 vCPUs (Intel Xeon).", "Our DFT code, r²SCAN single point with band energies (14 atoms, 60 k-points, bands at 4 k-points): 25 s on 4 vCPUs (Intel Xeon).", "Our DFT code, r²SCAN DFPT Γ-point phonons, permittivity and Born charges with their ground state (14 atoms, 60 k-points, further k-points of its own for the field's response): 52 s on 16 vCPUs (AMD EPYC).", "pydefect, finite-size charge corrections, 44 runs: 2 to 3 s each on 4 vCPUs, summing to 1.7 min.", "Its runs, timed or not, include those on the perfect crystal, and the semilocal search for the defect's structures."]}}